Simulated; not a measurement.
{"formula": "Rh2VSn", "space_group": "I4/mmm", "property": "altermagnetism and spin splitting", "method": {"name": "r²SCAN", "program": "dft", "known_error": "Its classing of a given order agreed with a second analysis for all 137 antiferromagnets in our tests, so it is as sure as the calculated order and structure."}, "notes": ["The values leave out spin–orbit coupling.", "The remaining notes are on the crystal's structure and ground state.", "r²SCAN can give a metal moments that are too large, or that the real one lacks, and can choose the wrong order."], "caution": "The crystal's structure or ground state is in some doubt; see the notes after the results.", "structure": {"cell": {"a": 4.121, "c": 7.176}, "sites": [["Rh", "4d", 0, 0.5, 0.25], ["V", "2a", 0, 0, 0], ["Sn", "2b", 0, 0, 0.5]], "relaxed_in": "r²SCAN", "starting_structure": "a measured one from the Crystallography Open Database"}, "values": {"is_altermagnet": false, "largest_spin_moment_within_a_sphere_μB": 1.8}, "ground_state": {"method": "r²SCAN", "program": "dft", "energy_above_hull_meV_per_atom": 0, "magnetic_order": "antiferromagnetic"}, "notes_on_the_results": {"notes": ["In the calculated order, spins are opposed in all of the V–V pairs at 4.12 Å and in half at 4.62 Å. The real crystal's pattern can be another.", "It isn't an altermagnet, since a translation takes one spin's atoms to the other's, which makes the two spins' bands the same at every k-point. None of the orders that were searched is one.", "The remaining notes are on the crystal's structure and ground state.", "Learned potentials relaxed some other structures of this formula and put them higher, and DFT didn't calculate them, so one may still be lower."]}}